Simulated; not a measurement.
{"formula": "Mo2Fe3Ge", "space_group": "R-3m", "property": "plasma frequency and Fermi velocity", "method": {"name": "r²SCAN", "program": "The DFT code and BoltzTraP2 26.3.1", "known_error": "In our tests on 28 metals, its plasma frequencies missed the measured ones by 13% in the median and were mostly too high, most of all in the magnets Fe and FeSn, at 1.7 and 2.6 times the measured."}, "notes": ["BoltzTraP2 interpolated the bands from 670 irreducible k-points. The sums over the Fermi surface are at 300 K, without spin–orbit coupling. The plasma frequency is Drude's, unscreened. All electrons are taken to have one mean free path λ, which isn't calculated. Correlations that make electrons heavier are left out.", "These are the figures of the magnetic order that is given, and can change much with that order.", "The remaining notes are on the crystal's structure and ground state.", "r²SCAN puts the magnetic metals Cr, Fe and Co too low in energy beside many of their compounds, so one that has been made can seem unstable, most of all where that element is among its competing phases.", "r²SCAN can give a metal moments that are too large, or that the real one lacks, and can choose the wrong order."], "structure": {"cell": {"a": 4.767, "c": 12.064}, "sites": [["Mo", "6c", 0, 0, 0.3751], ["Fe", "9d", 0.5, 0, 0.5], ["Ge", "3a", 0, 0, 0]], "relaxed_in": "r²SCAN", "starting_structure": "a calculated one from the Alexandria database"}, "values": {"plasma_frequency_eV": 3.85, "rms_fermi_velocity_1e5_m_per_s": 3.83, "resistivity_times_mean_free_path_1e-16_ohm_m2": 13.5, "lowest_plasma_frequency_eV": 3.43, "highest_plasma_frequency_eV": 4.04, "resistivity_times_mean_free_path_along_best_axis_1e-16_ohm_m2": 12.3, "resistivity_times_mean_free_path_along_worst_axis_1e-16_ohm_m2": 16.6, "spin_polarisation_of_current_percent": 17}, "ground_state": {"method": "r²SCAN", "program": "dft", "energy_above_hull_meV_per_atom": 57, "magnetic_order": "ferromagnetic"}, "notes_on_the_results": {"notes": ["The plasma frequency is 4.04 eV in the ab plane and 3.43 along c, with a root mean square of 3.85.", "The resistivity times λ is 12.3 × 10⁻¹⁶ Ω m² in the ab plane and 16.6 along c, with a harmonic mean of 13.5.", "The mean plasma frequency is 2.94 eV for the majority spin and 2.48 eV for the minority spin, which add in squares. In these sums the two spins have 0.33 and 0.18 states per eV and atom, with root-mean-square velocities of 3.65 and 4.13 × 10⁵ m/s. With one relaxation time, the current's spin polarisation is 17%, in favour of the majority spin."]}, "run_times": {"this_property": ["r²SCAN single point with band energies, 5 runs (6 atoms, 1,296 k-points, spin-polarised): from 12 s (bands at 111 k-points) to 17 s (bands at 320 k-points) on 16 vCPUs (AMD EPYC), summing to 70 s.", "BoltzTraP2, band interpolation and Boltzmann transport, 3 runs (6 atoms, 12 bands): from 6 s (111 irreducible k-points) to 7 s (670 irreducible k-points) on 4 vCPUs (AMD EPYC), summing to 19 s.", "Together these used 20 vCPU-minutes."]}}